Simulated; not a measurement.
{"formula": "YAsO4", "space_group": "I4_1/amd", "property": "spin–orbit splittings at the band edges", "method": {"name": "r²SCAN with spin–orbit coupling", "program": "dft", "known_error": "In our tests on 11 semiconductors with no atom heavier than tellurium, r²SCAN's split-off energies were typically 5% under the measured ones (in Carrier and Wei, arXiv:cond-mat/0403409), while its gaps are usually too narrow, and its spin splittings have had only one test against measurement (Sakano et al., arXiv:1205.3005)."}, "notes": ["The bands, and so the gap, were made self-consistent with spin–orbit coupling, with no atom moved.", "The crystal has an inversion, which with time reversal keeps every level twofold, so no band's spins are split.", "The remaining notes are on the crystal's structure and ground state.", "The gap in r²SCAN is typically 20 to 30% too narrow, by our tests."], "values": {"r²SCAN_gap_without_the_coupling_eV": 4.87, "r²SCAN_gap_with_the_coupling_eV": 4.87, "valence_top_at": "Γ", "conduction_bottom_at": "Γ", "valence_spin_splitting_meV": 0, "valence_spin_splitting_coefficient_α_eV_Å": 0, "conduction_spin_splitting_meV": 0, "conduction_spin_splitting_coefficient_α_eV_Å": 0}, "structure": {"origin_choice": 2, "cell": {"a": 7.066, "c": 6.298}, "sites": [["Y", "4a", 0, 0.75, 0.125], ["As", "4b", 0, 0.25, 0.375], ["O", "16h", 0, 0.0686, 0.2009]], "relaxed_in": "r²SCAN", "starting_structure": "a calculated one from the Materials Project"}, "ground_state": {"method": "r²SCAN", "program": "dft", "energy_above_hull_meV_per_atom": 0, "magnetic_order": "none"}, "notes_on_the_results": {"notes": ["Without the coupling, neither edge is a threefold level that lies clear of the other bands, so no split-off energy is given."]}, "run_times": {"this_property": ["r²SCAN+SOC single point with band energies (12 atoms, 4×4×4 k-mesh, with a search for the band edges): 31 s on 16 vCPUs (AMD EPYC)."]}}